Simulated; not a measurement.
{"formula": "C16H12Br2CuN2O2", "space_group": "P-1", "property": "relaxed structure and formation energy", "method": {"name": "r²SCAN+rVV10", "program": "dft", "known_error": "On molecular and organic crystals with hydrogen in our tests, none with a Hubbard U, it put 14 formation energies 0.1 eV per atom below their measured enthalpies, and made volumes 5% too small, on average. Its competing phases and elements may have used any of our builds. Put on one zero, their energies agreed within 0.13 meV per atom in nine of ten, but about one magnetic run in fifty ended in another state."}, "notes": ["The hull is built from a list of measured and predicted phases of these elements, in the same method. Most of those were relaxed by a learned potential and then loosely by DFT, which in a few left the potential's cell as it was.", "In our tests the cohesive energies of 22 transition metals missed by 0.4 eV per atom on average, and a compound carries its elements' errors in proportion.", "The formation energy leaves out zero-point energy, which matters with so much hydrogen.", "The cohesive energy is relative to free atoms, and not to free molecules.", "An organic compound can lie far above the hull and still keep, since its bonds change only over high barriers.", "The groups are judged by their atoms' distances, and leave out bonds to metals.", "A label such as N1 counts that element's sites, in the structure's order.", "The formation energy is relative to N₂ molecules, H₂ molecules, fcc Cu, graphite, O₂ molecules and solid Br₂.", "Our list of phases has no other structure of this formula, so none was compared.", "r²SCAN binds monovalent Cu in oxides too weakly against divalent Cu and the metal, by about 0.1 eV for each Cu atom in our test against measurement. So it makes Cu₂O unstable against CuO and Cu, though the real one is stable.", "Without a U, the gap in r²SCAN+rVV10 of a compound with moments on an open d shell can be several times too narrow.", "r²SCAN+rVV10 can choose the wrong magnetic order, or give one to a crystal that really has none."], "caution": "Some of these results are doubtful; see the notes after them.", "values": {"formation_energy_eV_per_atom": -0.08, "energy_above_hull_meV_per_atom": 308, "cohesive_energy_eV_per_atom": 5.04, "band_gap_eV": 1.73, "gap_is_direct": false, "least_direct_gap_eV": 1.74, "density_g_per_cm3": 2.19, "volume_Å3_per_atom": 10.55, "magnetic_order": "antiferromagnetic", "kind_of_order_is_decided_in_this_method": false, "net_moment_μB_per_formula_unit": 0.0, "covalent_groups_of_non_metals_per_formula_unit": {"C16H12Br2N2O2": 1}, "dimensions_of_bonding": 0, "is_polar": false, "nearest_neighbours_Å": {"H–C": 1.08, "N–C": 1.28, "C–O": 1.3, "C–C": 1.37, "C–Br": 1.9, "Cu–O": 1.91}, "neighbours": {"N1 and N2": "2 C (1 at 1.28 to 1.29 and 1 at 1.46 Å) (120 to 121° apart) and 1 Cu at 1.93 Å", "H1, H2, H3, H4, H5, H6, H7, H8, H9, H10, H11 and H12": "1 C at 1.08 to 1.10 Å", "Cu": "2 O at 1.91 and 1.93 Å and 2 N at 1.93 Å [CuO₂N₂ square, angles 84 to 93°]", "C1, C4, C8, C9, C15 and C16": "1 H at 1.08 to 1.09 Å and 2 C at 1.37 to 1.42 Å (C–C–C 120 to 122°)", "C2 and C11": "1 O at 1.30 Å and 2 C at 1.42 to 1.43 Å", "C3 and C10": "1 H at 1.10 Å, 1 N at 1.28 to 1.29 Å and 1 C at 1.43 Å (N–C–C 125°)", "C5 and C7": "3 C at 1.41 to 1.43 Å", "C6 and C14": "2 C at 1.37 to 1.40 Å (120 to 121° apart) and 1 Br at 1.90 to 1.91 Å", "C12 and C13": "2 H at 1.09 to 1.10 Å (108 to 109° apart), 1 N at 1.46 Å and 1 C at 1.52 Å (N–C–C 107 to 108°)", "O1 and O2": "1 C at 1.30 Å and 1 Cu at 1.91 to 1.93 Å (C–O–Cu 127°)", "Br1 and Br2": "1 C at 1.90 to 1.91 Å"}, "shortest_distances_of_other_pairs_Å": {"Cu–Cu": 3.53}, "lowest_mixture_of_other_formulas": [{"formula": "C", "share_of_atoms": 0.457}, {"formula": "NH4Br", "space_group": "P-43m", "share_of_atoms": 0.343, "formation_energy_eV_per_atom": -0.6, "structure_is_from": "the Materials Project"}, {"formula": "H2O", "space_group": "R-3", "share_of_atoms": 0.171, "formation_energy_eV_per_atom": -1.067, "structure_is_from": "the Materials Project"}, {"formula": "Cu", "share_of_atoms": 0.029}], "energy_above_that_mixture_meV_per_atom": 308}, "structure": {"cell": {"a": 8.154, "b": 9.574, "c": 10.942, "alpha": 116.96, "beta": 92.59, "gamma": 101.06}, "sites": [["N", "2i", 0.0927, 0.1787, 0.2138], ["N", "2i", 0.1905, 0.3615, 0.1017], ["H", "2i", 0.0687, 0.688, 0.4585], ["H", "2i", 0.1016, 0.1053, 0.3625], ["H", "2i", 0.1189, 0.0221, 0.5764], ["H", "2i", 0.2039, 0.8365, 0.3417], ["H", "2i", 0.2572, 0.4947, 0.3153], ["H", "2i", 0.3246, 0.2786, 0.35], ["H", "2i", 0.3299, 0.582, 0.8877], ["H", "2i", 0.3352, 0.1623, 0.1702], ["H", "2i", 0.3559, 0.5235, 0.065], ["H", "2i", 0.3793, 0.803, 0.1956], ["H", "2i", 0.4309, 0.4481, 0.226], ["H", "2i", 0.4721, 0.9111, 0.0418], ["Cu", "2i", 0.0155, 0.7978, 0.9341], ["C", "2i", 0.0118, 0.6612, 0.3566], ["C", "2i", 0.0176, 0.7142, 0.1573], ["C", "2i", 0.0228, 0.1071, 0.2798], ["C", "2i", 0.0877, 0.7439, 0.2905], ["C", "2i", 0.1403, 0.4034, 0.9037], ["C", "2i", 0.1382, 0.4577, 0.7088], ["C", "2i", 0.1522, 0.9722, 0.7474], ["C", "2i", 0.2085, 0.0369, 0.66], ["C", "2i", 0.2133, 0.4898, 0.8366], ["C", "2i", 0.2349, 0.4337, 0.0298], ["C", "2i", 0.267, 0.9897, 0.8591], ["C", "2i", 0.2738, 0.2499, 0.245], ["C", "2i", 0.2986, 0.4009, 0.228], ["C", "2i", 0.3737, 0.1175, 0.6804], ["C", "2i", 0.436, 0.0757, 0.8764], ["C", "2i", 0.4888, 0.1373, 0.7889], ["O", "2i", 0.0975, 0.7941, 0.1002], ["O", "2i", 0.2263, 0.9329, 0.9441], ["Br", "2i", 0.2434, 0.572, 0.6178], ["Br", "2i", 0.445, 0.1973, 0.5558]], "relaxed_in": "r²SCAN+rVV10", "before_relaxation": {"source": "a measured one from the Crystallography Open Database", "space_group": "P-1", "cell": {"a": 8.285, "b": 9.63, "c": 10.998, "alpha": 115.6, "beta": 92.87, "gamma": 101.53}, "sites": [["N", "2i", 0.089, 0.1769, 0.2128], ["N", "2i", 0.1879, 0.3606, 0.1009], ["H", "2i", 0.0531, 0.6762, 0.4399], ["H", "2i", 0.0876, 0.1053, 0.3483], ["H", "2i", 0.1387, 0.0272, 0.5895], ["H", "2i", 0.1824, 0.8146, 0.3323], ["H", "2i", 0.2599, 0.4812, 0.3043], ["H", "2i", 0.3095, 0.273, 0.3381], ["H", "2i", 0.3138, 0.5666, 0.8771], ["H", "2i", 0.3272, 0.176, 0.1838], ["H", "2i", 0.3328, 0.5096, 0.0626], ["H", "2i", 0.4029, 0.8122, 0.1992], ["H", "2i", 0.4083, 0.4368, 0.2233], ["H", "2i", 0.489, 0.9111, 0.0529], ["Cu", "2i", 0.0176, 0.7997, 0.9364], ["C", "2i", 0.0058, 0.6551, 0.3533], ["C", "2i", 0.0141, 0.7114, 0.1568], ["C", "2i", 0.0206, 0.1058, 0.2782], ["C", "2i", 0.0827, 0.7384, 0.2887], ["C", "2i", 0.1425, 0.4034, 0.9034], ["C", "2i", 0.1434, 0.4613, 0.7106], ["C", "2i", 0.1543, 0.9744, 0.7489], ["C", "2i", 0.2123, 0.0386, 0.6618], ["C", "2i", 0.2146, 0.4889, 0.8355], ["C", "2i", 0.2328, 0.4321, 0.0297], ["C", "2i", 0.2666, 0.9917, 0.8606], ["C", "2i", 0.2681, 0.2481, 0.2451], ["C", "2i", 0.2922, 0.3988, 0.2276], ["C", "2i", 0.3747, 0.1173, 0.6816], ["C", "2i", 0.4343, 0.0749, 0.8756], ["C", "2i", 0.4861, 0.1348, 0.7885], ["O", "2i", 0.0945, 0.7925, 0.1004], ["O", "2i", 0.224, 0.937, 0.9471], ["Br", "2i", 0.2484, 0.5759, 0.6206], ["Br", "2i", 0.4473, 0.1974, 0.5573]]}}, "measured": ["Measured at 173 K: a = 8.285 Å, b = 9.630 Å, c = 10.998 Å, α = 115.60°, β = 92.87° and γ = 101.53° (Xie et al., Acta Crystallographica E, 2009; COD 2222884). The relaxed volume is 3.6% smaller. In the measured cell, the relaxed fractional coordinates put every atom but H within 0.07 Å of its measured place, and every H within 0.23 Å. A measured place of H is often rough, above all where it was found with X-rays, which hardly see H and put it too near the atom that it is bonded to."], "notes_on_the_results": {"notes": ["DFT reaches this structure both by itself and after a learned potential has taken the relaxation's first steps. No distortion of lower symmetry was looked for, except any that an order of spins or orbitals brings, so the crystal may be unstable against one.", "The lowest orders that were compared lie within 1 meV per magnetic atom of each other, so in this method the crystal would order only below about 10 K, if at all, unless other pairs of spins couple more strongly.", "The strongest bonds, judged by their lengths, form separate CuC₁₆O₂N₂H₁₂Br₂ groups, and the shortest contact between those is H–H at 2.15 Å. Between atoms other than H it is C–O at 2.95 Å.", "The magnetic order is undecided, since the lowest states are too close to rank with confidence.", "The gap depends on the order: in r²SCAN+rVV10 and on the same k-points, another state, with a net moment of 1.0 μB per formula unit, has a gap that is 0.06 eV narrower.", "The band gap is indirect, from the zone-boundary point k = (0.5, 0, −0.5) to Γ. The least direct gap lies at the zone-boundary point k = (0.5, 0, −0.5). Here k is in the reciprocal axes of the conventional cell."]}, "run_times": {"relaxation_and_ground_state": ["The learned potential PET-MAD, first guess at the structure, which DFT may not use (70 atoms): 52 s on 4 vCPUs (AMD EPYC).", "r²SCAN+rVV10 single point, 23 runs: from 5 s (70 atoms, 8 k-points, light settings) to 35 s (140 atoms, 6 k-points, spin-polarised, light settings) on 16 vCPUs, summing to 5.0 min.", "r²SCAN+rVV10 relaxation, 5 runs (70 atoms, spin-polarised): from 28 s (12 k-points, 2 steps) to 88 s (60 k-points, 2 steps) on 16 vCPUs, summing to 5.1 min.", "r²SCAN+rVV10 single point with band energies, 2 runs (70 atoms, 60 k-points, spin-polarised): 1.9 min (bands at 52 k-points) and 2.4 min (bands at 84 k-points) on 16 vCPUs (AMD EPYC).", "Together these used 3.9 vCPU-hours."]}}